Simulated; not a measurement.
{"formula": "Ag4RhF7", "space_group": "F-43m", "property": "surface energy and band edges", "of": {"face": "(3 3 1)", "terminations": ["Ag, with 2 F at 0.72 Å, 2 Ag (out of Ag2F2) at 1.23 Å, F (out of AgF) at 1.53 Å and F at 1.63 Å beneath it as cut", "Ag (out of AgF), with 2 F (out of Ag2F2) at 0.23 Å, F at 1.14 Å and Rh at 1.60 Å beneath it as cut"]}, "method": {"name": "r²SCAN on a slab", "program": "dft"}, "notes": ["The cut isn't flat, but goes round some atoms.", "The cut breaks 9.0 Ag–F (2.30 Å) bonds per nm², for the two new faces together.", "The slab's two sides differ, so its energy and stress are their means, and any pair of numbers is in the order of the terminations.", "The slab is bare and stoichiometric. A learned potential (PET-OMat) chose its cut.", "The remaining notes are on the crystal's structure and ground state.", "r²SCAN puts Cu's and Ag's filled d levels too high, so such a compound's gap is typically 1 to 2 eV too narrow, and can close."], "caution": "Some of these results are doubtful; see the notes after them.", "values": {"mean_surface_energy_J_per_m2": null, "ionisation_energy_eV": null, "electron_affinity_eV": null}, "structure": {"cell": {"a": 9.595}, "sites": [["Ag", "16e", 0.3894, 0.3894, 0.3894], ["Rh", "4a", 0, 0, 0], ["F", "4c", 0.25, 0.25, 0.25], ["F", "24f", 0.2072, 0, 0]], "relaxed_in": "r²SCAN", "starting_structure": "a calculated one, made by putting other elements into a structure from the Materials Project or the Crystallography Open Database and relaxing it with the learned potential PET-OMat", "slab": {"atoms": 96, "thickness_A": 17.6, "surface_cell": {"a": 6.78, "b": 15.17, "gamma": 77.1}}}, "ground_state": {"method": "r²SCAN", "program": "dft", "energy_above_hull_meV_per_atom": 108, "magnetic_order": "none"}, "notes_on_the_results": {"notes": ["As cut, the slab has an electric field inside, from a polar cut or from charge that passes between its sides, and it wasn't relaxed. Another termination of this face needn't have one. Such a field tilts a slab's levels, and makes its energy depend on its thickness. So its figures are unreliable, and none is given as a value."], "on_the_method": {"known_error": "None applies, since it gives no value."}}, "run_times": {"this_property": ["The learned potential PET-OMat, first guess at the structure, which DFT may not use (12 atoms): 13 s on 4 vCPUs (Intel Xeon).", "The learned potential PET-OMat, screening and relaxations of candidate slabs, 4 runs (at most 128 atoms): from 3.3 min (1 face) to 10 min (8 faces) on 16 vCPUs, summing to 24 min.", "r²SCAN relaxation in a fixed cell, 10 runs (cell with vacuum): from 45 s (36 atoms, 12 k-points, 7 steps) to 33 min (192 atoms, 8 k-points, 25 steps) on 16 vCPUs (AMD EPYC), summing to 70 min.", "r²SCAN single point, 22 runs: from 7 s (12 atoms, 160 k-points) to 12 min (192 atoms, 18 k-points, cell with vacuum) on 16 vCPUs, summing to 61 min.", "r²SCAN single point, 5 runs: from 31 s (12 atoms, 150 k-points) to 4.8 min (12 atoms, 960 k-points) on 4 vCPUs (Intel Xeon), summing to 10 min.", "r²SCAN single point with band energies, 2 runs (bands at 14 k-points, cell with vacuum): 97 s (60 atoms, 15 k-points) and 3.2 min (72 atoms, 40 k-points) on 16 vCPUs.", "r²SCAN single point with band energies (192 atoms, 18 k-points, bands at 9 k-points, cell with vacuum): 10 min on 32 vCPUs (AMD EPYC).", "r²SCAN single point with band energies, 2 runs (12 atoms, bands at 1 k-point): 12 s (4×4×4 k-mesh) and 13 s (5×5×5 k-mesh) on 4 vCPUs (Intel Xeon).", "HSE06 single point (12 atoms, 4×4×4 k-mesh): 20 s on 16 vCPUs (AMD EPYC).", "Together these used 49 vCPU-hours.", "These runs were for 7 cuts of its faces together."]}}